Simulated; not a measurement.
{"formula": "CaRhSb", "space_group": "Pnma", "property": "Mössbauer parameters", "of": {"nucleus": "121Sb"}, "method": {"name": "r²SCAN", "program": "dft", "known_error": "In our tests its isomer shifts missed 16 measured ones by 0.5 mm/s on average, and its quadrupole couplings missed 83 measured ones of various elements, three of them Sb's, by 10% in the median."}, "notes": ["The parameters are for atoms at rest. Velocities are for the γ ray of 37.13 keV. The coupling is eQVzz, for the ground level's tabulated quadrupole moment Q of −543 mb (Stone, IAEA, INDC(NDS)-0833, 2021).", "The isomer shift is against InSb, from the density at the nucleus by a straight line that is fitted to the measured shifts of 16 sites. In our tests that line put InSb itself at +0.47 mm/s, and not at zero. How well it ranks similar crystals hasn't been tested.", "Spin–orbit coupling is left out, which can move the gradients at and beside Sb. In our tests it moved some heavy elements' by next to nothing, and Bi's in Bi₂Se₃ by over half."], "caution": "The crystal's structure or ground state is in some doubt; see the notes after the results.", "structure": {"cell": {"a": 7.359, "b": 4.59, "c": 7.707}, "sites": [["Ca", "4c", 0.0125, 0.25, 0.1961], ["Rh", "4c", 0.3162, 0.25, 0.9148], ["Sb", "4c", 0.189, 0.25, 0.5904]], "relaxed_in": "r²SCAN", "starting_structure": "a calculated one from the Open Quantum Materials Database"}, "values": {"sites": {"Sb": {"isomer_shift_mm_per_s": 1.81, "quadrupole_coupling_mm_per_s": -4.7, "Vzz_1e21_V_per_m2": 10.7, "asymmetry": 0.09, "Vzz_axis": "along a (towards a neighbouring Rh)"}}}, "ground_state": {"method": "r²SCAN", "program": "dft", "energy_above_hull_meV_per_atom": 14, "magnetic_order": "none"}, "notes_on_the_results": {"notes": ["By Löwdin's projections, Sb's valence shell holds 1.51 s and 3.63 p electrons, of which the p orbital along the axis of Vzz holds 1.17 electrons, and the two across it 1.23 each on average. These counts move charge from anions to cations, so they compare only between sites with like neighbours, and to about 0.03 electron. In our tests an imbalance of under 0.2 electron followed the gradient poorly. In a few test crystals an s electron was worth about −19 mm/s of shift, and a p electron +1.", "The remaining notes are on the crystal's structure and ground state.", "Started from a learned potential's guess instead, DFT relaxes the crystal into another form, with space group Pnma and 21.69 Å³ per atom, which is 9 meV per atom lower.", "Another structure of this formula, one from OQMD in space group Pnma too but with its atoms arranged differently, lies 9 meV per atom below the crystal."]}, "run_times": {"this_property": ["r²SCAN single point with electric field gradients, 2 runs (12 atoms): 10 s (756 k-points) and 10 s (350 k-points) on 16 vCPUs (AMD EPYC).", "r²SCAN single point (12 atoms, 350 k-points): 15 s on 16 vCPUs (AMD EPYC).", "Together these used 9.3 vCPU-minutes."]}}